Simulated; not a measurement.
{"series": "Ru(C2H5)(Cp)* (Cp is cyclopentadienyl, C5H5), on the clean faces of conductors", "what_changes": "the face", "about": "These values are gathered from the members' own records, and the series may have further members that aren't given here. A pair of members is compared in the methods that have both. The methods disagree on it if two put it in opposite orders, each by more than any stated margin, and it's otherwise too close to tell if one is within that margin. Signs are counted likewise. A percentage is null where the mean size is within the margin. Agreement between methods doesn't show that they're right.", "quantities": [{"quantity": "the energy of Ru(solid) + 7 CH4(g) → Ru(C2H5)(Cp)* + 9 H2(g), in eV", "methods_and_checks": ["Plane-wave PAW DFT. rev-vdW-DF2 made the structures and vibrations, from starts that learned potentials proposed, and r²SCAN+rVV10, optB88-vdW and RPBE are single points on those structures. optB88-vdW is close kin to rev-vdW-DF2, so their agreement shows little, and RPBE has no dispersion, so it binds large fragments too weakly. A star marks what is adsorbed. Each fragment is alone in its cell on a clean face, where a film that grows is crowded and rough. Energies are electronic, with no zero-point energy unless they say so. Against 9 binding energies of H, O and small molecules on Ru, Rh and Ir, derived from measurements, the mean absolute error was 0.33 eV (29% of the mean size) in rev-vdW-DF2, 0.49 (43%) in r²SCAN+rVV10, 0.33 (29%) in optB88-vdW and 0.29 (25%) in RPBE. In rev-vdW-DF2, all of them were too strong. RPBE's error is mostly that of NH₃ and two alkanes, which it binds too weakly or not at all. In rev-vdW-DF2, 7 differences between them of over 0.2 eV (0.61 on average) were 25% off, and 100% had the right sign. So rev-vdW-DF2 missed our pass mark (0.2 eV and 25%, with differences under 50% off and 85% right in sign). Trends between faces are barely tested. No measured case had a halogen, a precursor or a large ligand, or was on Mo or a compound. In all 26 whole reactions that were checked against tabulated enthalpies (of metal halides, carbonyls and RuO₄), all four methods put the way from the gaseous precursor to the film too far uphill, by a mean 1.6 to 1.9 eV a molecule (47% to 57% of the mean size). Their spread doesn't show this error, and how it's shared among the steps is unknown."], "members": [{"member": "Ru(0001)", "note": "It has a ring that lies on the slab, and holds its Ru by only one carbon, so it's well on the way to splitting.", "rev-vdW-DF2": 5.99, "r²SCAN+rVV10": 6.49, "optB88-vdW": 6.03, "RPBE": 8.45}, {"member": "Ru(10-11)", "note": "It has a ring that lies on the slab, and holds its Ru by only one carbon, so it's well on the way to splitting.", "rev-vdW-DF2": 5.27, "r²SCAN+rVV10": 5.73, "optB88-vdW": 5.34, "RPBE": 7.97}, {"member": "Ru(10-15)", "note": "It has a ring that lies on the slab, and holds its Ru by only one carbon, so it's well on the way to splitting.", "rev-vdW-DF2": 4.54, "r²SCAN+rVV10": 4.96, "optB88-vdW": 4.64, "RPBE": 7.18}], "agreement": {"margin": 0.05, "all methods but RPBE": {"on_each_member's_sign": {"agree": 3, "disagree": 0}, "on_each_pair's_order": {"agree": 3, "disagree": 0}}, "all methods": {"on_each_member's_sign": {"agree": 3, "disagree": 0}, "on_each_pair's_order": {"agree": 3, "disagree": 0}}, "r²SCAN+rVV10 against rev-vdW-DF2": {"on_each_member's_sign": {"agree": 3, "disagree": 0}, "on_each_pair's_order": {"agree": 3, "disagree": 0}, "mean_difference": 0.46, "mean_absolute_difference_as_percent_of_the_mean_size": 8.7, "mean_absolute_difference_in_changes_between_members_as_percent_of_their_mean_size": 5.5}, "optB88-vdW against rev-vdW-DF2": {"on_each_member's_sign": {"agree": 3, "disagree": 0}, "on_each_pair's_order": {"agree": 3, "disagree": 0}, "mean_difference": 0.07, "mean_absolute_difference_as_percent_of_the_mean_size": 1.3, "mean_absolute_difference_in_changes_between_members_as_percent_of_their_mean_size": 4.1}, "RPBE against rev-vdW-DF2": {"on_each_member's_sign": {"agree": 3, "disagree": 0}, "on_each_pair's_order": {"agree": 3, "disagree": 0}, "mean_difference": 2.6, "mean_absolute_difference_as_percent_of_the_mean_size": 49.4, "mean_absolute_difference_in_changes_between_members_as_percent_of_their_mean_size": 16.6}}}]}